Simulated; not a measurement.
{"formula": "CdCl2", "space_group": "R-3m", "property": "relaxed structure and ground state", "method": {"name": "r²SCAN", "program": "VASP 6.6.1", "in_general": "The crystal is relaxed with density functional theory in VASP, a plane-wave PAW code, using r²SCAN, a meta-GGA functional, with spin. DFT starts from a learned potential's guess (PET-MAD or PET-OMat) where that lies near the starting structure, and from the starting structure too where the guess goes far. A few collinear magnetic orders are tried wherever a moment survives, and the relaxation keeps the starting symmetry unless such an order lowers it. All this is at 0 K, for perfectly ordered crystals, without zero-point energy, spin–orbit coupling, a Hubbard U or long-range dispersion forces. VASP gives the energies, forces and stresses, and our own optimiser moves the atoms and the cell, with the stress corrected for the finite cutoff."}, "values": {"volume_Å3_per_atom": 26.08, "density_g_per_cm3": 3.89, "formation_energy_eV_per_atom": -1.369, "cohesive_energy_eV_per_atom": 2.58, "band_gap_eV": 4.22, "least_direct_gap_eV": 4.34, "magnetic_order": "none"}, "structure": {"cell": {"a": 3.858, "c": 18.213}, "sites": [["Cd", "3a", 0, 0, 0], ["Cl", "6c", 0, 0, 0.2548]], "relaxed_in": "r²SCAN", "starting_structure": "a measured one from the Crystallography Open Database", "before_relaxation": {"space_group": "R-3m", "cell": {"a": 3.853, "c": 17.458}, "sites": [["Cd", "3a", 0, 0, 0], ["Cl", "6c", 0, 0, 0.25]]}}, "measured": ["Measured at an unlisted temperature: a = 3.853 Å and c = 17.458 Å (Zeitschrift für Kristallographie 74, 546, 1930; COD 1011332). Cells that old were often given in kX units, and so may be 0.2% too short. The relaxed volume is 4.6% larger. In the measured cell, the relaxed fractional coordinates put every atom within 0.09 Å of its measured place."], "notes_on_the_results": {"notes": ["Relaxed CdCl₂: space group R-3m, 3 atoms in the primitive cell, 26.08 Å³ per atom, 3.89 g/cm³", "Neighbours: Cd has 6 Cl at 2.65 Å [CdCl₆ octahedron, angles 86 to 94°]. Cl has 3 Cd at 2.65 Å. The shortest Cd–Cd distance is 3.86 Å.", "The strongest bonds, judged by their lengths, form layers, and the shortest contact between those is Cl–Cl at 3.91 Å.", "Formation energy: −1.369 eV per atom, from hcp Cd (space group P6_3/mmc) and Cl₂ molecules.", "Cohesive energy: 2.58 eV per atom, from free atoms. The elements' own are Cd 1.07, Cl 1.28. These all leave out spin–orbit coupling, which usually lowers a free atom's energy more than a bound one's, and so would probably lower the crystal's cohesive energy by up to about 0.02 eV per atom.", "Magnetism: no moments survive from a start with parallel spins.", "Band gap (r²SCAN): 4.22 eV, indirect, from the zone-boundary point k = (0, 0.5, 1) to Γ. The least direct gap is 4.34 eV, at Γ. Here k is in the reciprocal axes of the conventional cell."]}, "run_times": {"this_calculation": ["VASP, r²SCAN single point (3 atoms, 64 k-points, spin-polarised, light settings): 21 s on 4 vCPUs (Intel Xeon).", "The learned potential PET-OMat, finite-difference Hessian to precondition DFT's relaxation, 2 runs (3 atoms): 8 to 9 s each on 4 vCPUs.", "VASP, r²SCAN relaxation, 2 runs (3 atoms, 3 steps): 38 s (64 k-points) and 66 s (256 k-points) on 4 vCPUs (Intel Xeon).", "VASP, r²SCAN single point with band energies (3 atoms, 108 k-points, bands at 122 k-points): 43 s on 4 vCPUs (Intel Xeon).", "Together these used 12 vCPU-minutes."]}}